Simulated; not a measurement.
{"property": "core-level binding energies and their shifts (XPS)", "surface": "bare C54-TiSi₂(001)", "species": "acetone (acetone), adsorbed whole. Its O is bonded to 1 Si and 1 Ti of the surface; 1 of its C is bonded to 1 Si of the surface; 1 of its H is bonded to 1 Ti of the surface.", "structure_from": "r²SCAN+rVV10 in our DFT code relaxed it, after a search with a learned potential. It's the lowest structure found in which the adsorbate stays whole, and its reactions, which may lead lower, weren't searched for. In that functional it lies at -2.20 eV from the clean slab and the free adsorbate.", "series": ["Core levels after adsorption of acetone on bare silicides and aluminides, changing the compound"], "slab": "The slab was cut from the bulk crystal, with 4 atomic layers. The lowest 2 are held at the bulk's places. Here its cell has 32 Ti, 64 Si, 3 C, O and 6 H in all, on 1.57 nm², which makes 0.64 of the added species per nm². This four-layer slab takes a slight (2×1) distortion, which is calculated and not a measured one. The clean face is metastable, as a rearranged form of a slab of 96 atoms lies about 1.1 eV lower in r²SCAN+rVV10.", "definition": "A binding energy is the energy that takes one electron out of that atom's core shell, with the other electrons relaxed and the nuclei held, as in the main line of an X-ray photoelectron spectrum (XPS). It counts from the Fermi level. For a shift from a gas, the clean face's work function is added. A shift is this line less the other, so that a positive one is a higher binding energy. Its initial-state part is the change in the depth of the shell's Kohn–Sham level without a hole, and its final-state part is the rest, which is negative where the hole is better screened. Satellites, multiplets and vibrations are left out.", "method": "Plane-wave PAW DFT in VASP 6.6.1, in r²SCAN, RPBE and PBEsol, all on that one structure, with a cutoff of 450 eV, real-space projectors, Gaussian smearing of 0.15 eV, a Γ-centred 3×3 mesh, and the Coulomb kernel cut off across the vacuum. The PAW files are Ti_sv, Si_GW, C, O and H. Each energy is the difference of two self-consistent total energies, with and without the hole (ΔSCF). The hole is spherical and has no spin, and the rest of the core is frozen. The runs have no spin. The electron goes to the Fermi level. Our own classical correction, for a charge and its mirror image with the calculated dipole, takes out the repulsion of the hole's periodic images. Charges are Bader's, from critic2, and count the hole's own. They're only a rough guide to a shift, since a hole makes its atom's basin swell, and the border between two atoms of one element moves easily. So a species' gain of Bader electrons overstates what the hole draws from the slab, most of all where its atom is bonded to the surface. A bond here is a distance within about 0.4 Å of the sum of two covalent radii.", "scale": "The calculation gives only differences, so each functional is made to match one measured line of each element, which no shift depends on: O 1s at 539.9 eV in H2O gas (as given by Ozaki et al., 2016); C 1s at 290.84 eV in CH4 gas (as given by Wang and Chong, 2025); Ti 2p3/2 at 453.8 eV from the Fermi level in titanium (as given by the X-Ray Data Booklet); Si 2p3/2 at 107.1 eV in SiH4 gas (our estimate from the 107.3 eV that Ozaki et al., 2016 give for Si 2p, which we take for the doublet's centre).", "known_errors": "Our lab check was on faces of metals, clean and with atoms or small molecules. r²SCAN missed 19 measured shifts of the substrate's own top atoms by 0.07 eV on average, or 20% of their mean size (RPBE by 0.06 eV and PBEsol by 0.06 eV), and by 0.1 at most, and had the right sign in 15 of the 15 of 0.2 eV or more. It missed 34 binding energies by 0.20 eV on average, or 0.05% (RPBE by 0.26 eV and PBEsol by 0.27 eV), and by 0.7 at most. In a change of those from one species or surface to another it missed by 0.29 eV, or 23% of the changes' mean size. That met our own marks. It had no case like this one, with such a species on this sort of substrate, so these values' errors may be larger. The scale of Ti is set in a metallic crystal, and carries over to other materials less well. On such scales r²SCAN's binding energies of gases were off from measurements by -0.1 to +0.1 eV for Sn, -1.2 to -0.3 eV for Ti, -1.1 to -0.3 eV for Cr, +0.3 to +0.4 eV for Fe and +0.2 to +0.9 eV for Co (at most 0.3%), and no other element was tested. A distance between such a line and another element's has that error too, and shifts between like compounds should be surer. On the molecules by which we chose the PAW files, r²SCAN's shifts differed on average from those of all-electron PySCF, whose whole core relaxes, by 0.03 eV for O (2%; 8 molecules; 0.05 eV in the final-state part alone), 0.05 eV for C (1%; 10 molecules; 0.03 eV in the final-state part alone), 0.09 eV for Ti (3%; 3 molecules; 0.10 eV in the final-state part alone) and 0.18 eV for Si (7%; 6 molecules; 0.11 eV in the final-state part alone). In tests on Al, Cu or Ru, a line moved by 0.02 eV on average and 0.07 at most with the holes twice as far apart, at the same coverage (6 holes, in PBEsol); by 0.01 eV on average and 0.02 at most with a finer k-mesh (6 holes, in PBEsol); by 0.04 eV on average and 0.14 at most with a cutoff of 600 eV and exact projectors (6 holes, in r²SCAN). At the top of a tall species the holes' distance moved one by 0.11 eV. No thicker slab of a metal was tested. No shift of a surface species from a free molecule was checked against measurements, and such a one also has the error of the face's vacuum level. The lines are for this coverage, and include the field of the species in the other cells. In three PBEsol tests outside metals, a quarter of the coverage moved a line by 0.14 to 0.37 eV, or 14 to 27% of the species' change to the vacuum level. A line also depends on its structure: bonds 0.02 Å shorter moved one molecule's Hf 4f by 0.22 eV.", "substrate": {"about": "Its own lines are of a hole in a supercell of 108 atoms of the bulk crystal, at the slab's calculated lattice. The scales' crystals have lattices of their own, so even a pure metal's line can differ a little from the one that sets its scale.", "binding_energy_eV": {"Ti 2p3/2": {"r²SCAN": 453.35, "RPBE": 453.39, "PBEsol": 453.36}, "Si 2p3/2": {"r²SCAN": 98.97, "RPBE": 99.08, "PBEsol": 99.16}}, "clean_face's_work_function_eV": {"r²SCAN": 3.76, "RPBE": 3.66, "PBEsol": 3.84}, "work_function_with_the_species_in_r²SCAN_eV": 3.56}, "lines": [{"line": "O 1s", "atom": "O1", "which_is": "O in acetone, bonded to C, and to Si and Ti of the surface", "atoms_like_it_with_itself": 1, "bond_lengths_ang": {"C": [1.47], "surface Si": [1.8], "surface Ti": [2.22]}, "height_over_the_clean_face's_outermost_heavy_atom_ang": 1.4, "binding_energy_eV": {"r²SCAN": 531.75, "RPBE": 531.71, "PBEsol": 531.88}, "shifts": [{"from": "free acetone's O bonded to C", "eV": {"r²SCAN": -2.27, "RPBE": -2.38, "PBEsol": -2.16}, "initial-state_part_in_r²SCAN_eV": 1.2, "final-state_part_in_r²SCAN_eV": -3.47}], "in_r²SCAN": {"bader_charge_without_and_with_the_hole_e": [-1.34, -0.83], "species'_gain_of_bader_electrons_with_the_hole": 0.45, "correction_for_the_hole's_images_already_included_eV": -0.01}}, {"line": "C 1s", "atom": "C2", "which_is": "C in acetone, bonded to O and 2 C, and to Si of the surface", "atoms_like_it_with_itself": 1, "bond_lengths_ang": {"O": [1.47], "C": [1.52, 1.52], "surface Si": [2.0]}, "height_over_the_clean_face's_outermost_heavy_atom_ang": 1.9, "binding_energy_eV": {"r²SCAN": 285.72, "RPBE": 285.69, "PBEsol": 285.82}, "shifts": [{"from": "free acetone's C bonded to O and 2 C", "eV": {"r²SCAN": -4.22, "RPBE": -4.15, "PBEsol": -4.03}, "initial-state_part_in_r²SCAN_eV": -0.64, "final-state_part_in_r²SCAN_eV": -3.58}], "in_r²SCAN": {"bader_charge_without_and_with_the_hole_e": [-0.1, -0.78], "species'_gain_of_bader_electrons_with_the_hole": 0.49, "correction_for_the_hole's_images_already_included_eV": -0.01}}, {"line": "C 1s", "atom": "C3", "which_is": "C in acetone, bonded to 3 H and C", "atoms_like_it_with_itself": 1, "bond_lengths_ang": {"H": [1.09, 1.09, 1.09], "C": [1.52]}, "height_over_the_clean_face's_outermost_heavy_atom_ang": 2.9, "binding_energy_eV": {"r²SCAN": 285.07, "RPBE": 285.06, "PBEsol": 285.03}, "shifts": [{"from": "free acetone's C bonded to 3 H and C", "eV": {"r²SCAN": -2.3, "RPBE": -2.34, "PBEsol": -2.27}, "initial-state_part_in_r²SCAN_eV": 0.04, "final-state_part_in_r²SCAN_eV": -2.34}], "in_r²SCAN": {"bader_charge_without_and_with_the_hole_e": [0.0, -1.12], "species'_gain_of_bader_electrons_with_the_hole": 0.39, "correction_for_the_hole's_images_already_included_eV": -0.05}}, {"line": "C 1s", "atom": "C4", "which_is": "C in acetone, bonded to 3 H and C", "atoms_like_it_with_itself": 1, "bond_lengths_ang": {"H": [1.09, 1.1, 1.11], "C": [1.52]}, "height_over_the_clean_face's_outermost_heavy_atom_ang": 2.5, "binding_energy_eV": {"r²SCAN": 285.28, "RPBE": 285.25, "PBEsol": 285.24}, "shifts": [{"from": "free acetone's C bonded to 3 H and C", "eV": {"r²SCAN": -2.09, "RPBE": -2.15, "PBEsol": -2.05}, "initial-state_part_in_r²SCAN_eV": 0.57, "final-state_part_in_r²SCAN_eV": -2.66}], "in_r²SCAN": {"bader_charge_without_and_with_the_hole_e": [-0.03, -1.12], "species'_gain_of_bader_electrons_with_the_hole": 0.43, "correction_for_the_hole's_images_already_included_eV": -0.03}}, {"line": "Ti 2p3/2", "atom": "Ti5", "which_is": "surface Ti bonded to 7 Si, and to O of the species", "atoms_like_it_with_itself": 1, "bond_lengths_ang": {"Si": "2.56 to 2.95", "species O": [2.22]}, "height_over_the_clean_face's_outermost_heavy_atom_ang": 0.0, "binding_energy_eV": {"r²SCAN": 453.93, "RPBE": 453.93, "PBEsol": 453.9}, "shifts": [{"from": "the substrate's own line", "eV": {"r²SCAN": 0.58, "RPBE": 0.53, "PBEsol": 0.54}, "initial-state_part_in_r²SCAN_eV": 0.91, "final-state_part_in_r²SCAN_eV": -0.33}], "in_r²SCAN": {"bader_charge_without_and_with_the_hole_e": [1.3, 0.9], "correction_for_the_hole's_images_already_included_eV": 0.0}}, {"line": "Si 2p3/2", "atom": "Si6", "which_is": "surface Si bonded to 2 Si and 3 Ti, and to O of the species", "atoms_like_it_with_itself": 1, "bond_lengths_ang": {"Si": [2.55, 2.55], "Ti": [2.6, 2.64, 2.98], "species O": [1.8]}, "height_over_the_clean_face's_outermost_heavy_atom_ang": 0.0, "binding_energy_eV": {"r²SCAN": 99.81, "RPBE": 99.85, "PBEsol": 99.93}, "shifts": [{"from": "the substrate's own line", "eV": {"r²SCAN": 0.83, "RPBE": 0.78, "PBEsol": 0.77}, "initial-state_part_in_r²SCAN_eV": 0.8, "final-state_part_in_r²SCAN_eV": 0.03}], "in_r²SCAN": {"bader_charge_without_and_with_the_hole_e": [0.17, -0.35], "correction_for_the_hole's_images_already_included_eV": 0.0}}, {"line": "Ti 2p3/2", "atom": "Ti7", "which_is": "surface Ti bonded to H and 8 Si", "atoms_like_it_with_itself": 1, "bond_lengths_ang": {"H": [2.15], "Si": "2.51 to 2.98"}, "height_over_the_clean_face's_outermost_heavy_atom_ang": -0.1, "binding_energy_eV": {"r²SCAN": 453.69, "RPBE": 453.71, "PBEsol": 453.69}, "shifts": [{"from": "the substrate's own line", "eV": {"r²SCAN": 0.34, "RPBE": 0.32, "PBEsol": 0.33}, "initial-state_part_in_r²SCAN_eV": 0.68, "final-state_part_in_r²SCAN_eV": -0.34}], "in_r²SCAN": {"bader_charge_without_and_with_the_hole_e": [1.22, 0.81], "correction_for_the_hole's_images_already_included_eV": 0.0}}, {"line": "Si 2p3/2", "atom": "Si8", "which_is": "surface Si bonded to 3 Si and 4 Ti, and to C of the species", "atoms_like_it_with_itself": 1, "bond_lengths_ang": {"Si": [2.53, 2.59, 2.59], "Ti": [2.64, 2.68, 2.8, 2.95], "species C": [2.0]}, "height_over_the_clean_face's_outermost_heavy_atom_ang": 0.1, "binding_energy_eV": {"r²SCAN": 99.25, "RPBE": 99.34, "PBEsol": 99.42}, "shifts": [{"from": "the substrate's own line", "eV": {"r²SCAN": 0.27, "RPBE": 0.26, "PBEsol": 0.26}, "initial-state_part_in_r²SCAN_eV": 0.23, "final-state_part_in_r²SCAN_eV": 0.04}], "in_r²SCAN": {"bader_charge_without_and_with_the_hole_e": [0.12, -0.62], "correction_for_the_hole's_images_already_included_eV": 0.0}}], "agreement_of_the_functionals": {"shifts_whose_sign_they_agree_on": 8, "shifts_whose_sign_they_disagree_on": 0, "their_mean_span": "0.09 eV, or 6% of the shifts' mean size"}, "clean_face's_top_atoms'_binding_energies_in_r²SCAN_eV": ["Si bonded to 2 Si and 4 Ti, 0.1 Å deep: 99.04", "Ti bonded to 8 Si, 0.1 Å deep: 453.74", "Ti bonded to 10 Si, 2.2 Å deep: 453.35", "Ti bonded to 10 Si, 2.1 Å deep: 453.68", "Si bonded to 2 Si and 5 Ti, 2.2 Å deep: 99.11"], "structure": {"about": "In Å, with z along the outward normal. The atoms with lines are numbered, and the rest of the species and the slab's nearest atoms follow.", "cell_ang": [[12.547, 0.0, 0.0], [-1.763, 12.492, 0.0], [0.0, 0.0, 21.0]], "atoms": ["O1 0.00 0.00 0.00", "C2 0.26 1.39 0.41", "C3 -0.79 1.75 1.45", "C4 1.64 1.49 1.04", "Ti5 -1.70 -0.01 -1.43", "Si6 0.94 -0.61 -1.41", "Ti7 2.80 1.71 -1.53", "Si8 0.08 2.35 -1.33", "H -0.68 1.12 2.34", "H -0.68 2.79 1.75", "H -1.80 1.62 1.06", "H 1.92 2.53 1.22", "H 2.44 0.98 0.46", "H 1.68 0.95 2.00", "Si 2.27 2.99 -3.63", "Si -2.44 2.51 -1.55", "Si 1.38 -1.74 -3.65", "Si 3.23 0.36 -3.65", "Si 3.48 -0.78 -1.52", "Si -1.22 -1.28 -3.60", "Si -0.34 3.45 -3.63", "Si 1.78 4.30 -1.47", "Ti 0.53 0.87 -3.51", "Si -2.18 1.33 -3.64", "Ti -0.91 4.79 -1.54", "Ti 1.92 -3.06 -1.53", "Si -0.75 -2.65 -1.48", "Si -3.57 -1.91 -1.45", "Si 4.65 3.63 -1.46", "Si 5.49 1.22 -1.47", "Si -4.39 0.48 -1.46", "Ti 5.01 2.42 -3.67", "Ti -3.97 -0.72 -3.67"]}, "run_times": ["the ground state of a slab in VASP, in PBEsol and then RPBE and then r²SCAN (106 atoms): 2,926 s on 16 vCPUs (AMD EPYC).", "a core hole of a slab in VASP, in PBEsol and then RPBE and then r²SCAN, 8 runs (106 atoms): 2,484 to 4,623 s each on 16 vCPUs (AMD EPYC, Intel Xeon)."]}